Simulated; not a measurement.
{"formula": "La3Au4Si4", "space_group": "Immm", "property": "relaxed structure and formation energy", "method": {"name": "r²SCAN", "program": "our DFT code", "known_error": "On alloys and other crystals with few anions or none in our tests, it missed measured formation enthalpies by 0.05 eV per atom and volumes by 1.5% on average. Its competing phases and elements may have used any of our builds. Put on one zero, their energies agreed within 0.13 meV per atom in nine of ten, but about one magnetic run in fifty ended in another state."}, "notes": ["A learned potential took the relaxation's first steps, and DFT finished it. No distortion of lower symmetry was looked for, except any that an order of spins or orbitals brings, so the crystal may be unstable against one.", "The values with spin–orbit coupling rest on a further run, with no atom moved. All the others leave it out. In our tests on six compounds, our DFT code and VASP differed by 0.01 eV per atom on average in the coupling's effect on the formation energy.", "The hull is built from a list of measured and predicted phases of these elements, in the same method. Most of those were relaxed by a learned potential and then loosely by DFT, which in a few left the potential's cell as it was.", "In our tests the cohesive energies of 22 transition metals missed by 0.4 eV per atom on average, and a compound carries its elements' errors in proportion.", "The states at the Fermi level are averaged over about 0.1 eV.", "A label such as La1 counts that element's sites, in the structure's order.", "The formation energy is relative to double hcp La, fcc Au and diamond Si.", "Our list of phases has no other structure of this formula, so none was compared."], "structure": {"cell": {"a": 4.329, "b": 4.364, "c": 25.173}, "sites": [["La", "2a", 0, 0, 0], ["La", "4j", 0.5, 0, 0.1489], ["Au", "4i", 0, 0, 0.2501], ["Au", "4j", 0.5, 0, 0.4046], ["Si", "4i", 0, 0, 0.4524], ["Si", "4j", 0.5, 0, 0.3066]], "relaxed_in": "r²SCAN", "before_relaxation": {"source": "a calculated one, made by putting other elements into a structure from the Materials Project or the Crystallography Open Database and relaxing it with the learned potential PET-OMat", "space_group": "Immm", "cell": {"a": 4.351, "b": 4.355, "c": 25.284}, "sites": [["La", "2a", 0, 0, 0], ["La", "4j", 0.5, 0, 0.1484], ["Au", "4i", 0, 0, 0.2501], ["Au", "4j", 0.5, 0, 0.404], ["Si", "4i", 0, 0, 0.4525], ["Si", "4j", 0.5, 0, 0.3062]]}}, "values": {"formation_energy_eV_per_atom": -0.846, "energy_above_hull_meV_per_atom": 0, "cohesive_energy_eV_per_atom": 4.86, "band_gap_eV": 0.0, "states_at_fermi_level_per_eV_per_atom": 0.36, "unenhanced_sommerfeld_coefficient_mJ_per_K2_per_mol_of_atoms": 0.84, "density_g_per_cm3": 9.2, "volume_Å3_per_atom": 21.62, "magnetic_order": "none", "formation_energy_with_spin_orbit_eV_per_atom": -0.874, "band_gap_with_spin_orbit_eV": 0.0, "states_at_fermi_level_with_spin_orbit_per_eV_per_atom": 0.36, "dimensions_of_bonding": 3, "is_polar": false, "nearest_neighbours_Å": {"Si–Si": 2.4, "Au–Si": 2.47, "La–Au": 3.24, "La–Si": 3.27}, "neighbours": {"La1": "4 Au at 3.24 Å and 8 Si at 3.30 Å", "La2": "6 Si (4 at 3.27 and 2 at 3.36 Å) and 8 Au (2 at 3.34, 2 at 3.35 and 4 at 3.36 Å) [1 more Si at 3.97 Å]", "Au1": "4 Si (2 at 2.59 and 2 at 2.61 Å), 4 Au at 3.07 Å and 4 La (2 at 3.34 and 2 at 3.35 Å)", "Au2": "3 Si (1 at 2.47 and 2 at 2.48 Å) and 6 La (2 at 3.24 and 4 at 3.36 Å)", "Si1": "1 Si at 2.40 Å, 2 Au at 2.48 Å and 6 La (4 at 3.30 and 2 at 3.36 Å)", "Si2": "5 Au (1 at 2.47, 2 at 2.59 and 2 at 2.61 Å) and 4 La at 3.27 Å"}, "lowest_mixture_of_other_formulas": [{"formula": "La2Au3Si3", "space_group": "Pmmn", "share_of_atoms": 0.727, "formation_energy_eV_per_atom": -0.796, "structure_is_by_analogy": true}, {"formula": "LaAuSi", "space_group": "P6_3/mmc", "share_of_atoms": 0.273, "formation_energy_eV_per_atom": -0.94, "structure_is_by_analogy": true}], "energy_above_that_mixture_meV_per_atom": -10}, "notes_on_the_results": {"notes": ["The relaxed crystal is itself among the listed phases, one from OQMD.", "No lower state came from starting with parallel spins."]}, "run_times": {"relaxation_and_ground_state": ["The learned potential PET-MAD, first guess at the structure, which DFT may not use (11 atoms): 11 s on 4 vCPUs (Intel Xeon).", "Our DFT code, r²SCAN single point, 5 runs (11 atoms): from 10 s (128 k-points, light settings) to 27 s (400 k-points) on 4 vCPUs (AMD EPYC), summing to 88 s.", "Our DFT code, r²SCAN relaxation (11 atoms, 144 k-points, 5 steps): 11 s on 16 vCPUs (AMD EPYC).", "Our DFT code, r²SCAN single point with band energies (11 atoms, 200 k-points, bands at 171 k-points): 16 s on 16 vCPUs (AMD EPYC).", "Our DFT code, r²SCAN single point with density of states (11 atoms, 147 k-points, 1,176-point k-mesh for the density of states): 15 s on 16 vCPUs (AMD EPYC).", "Our DFT code, r²SCAN+SOC single point with density of states (11 atoms, 147 k-points, 1,176-point k-mesh for the density of states): 47 s on 16 vCPUs (AMD EPYC).", "Together these used 30 vCPU-minutes."]}}